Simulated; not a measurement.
{"formula": "In4SnGeS8", "space_group": "R3m", "property": "lattice thermal conductivity", "of": {"temperature_K": 300}, "method": {"name": "harmonic phonons by finite displacements in r²SCAN+rVV10", "program": "Our DFT code for the forces and phonopy 4.13 for the interpolation, with our own scripts for the force constants and sums", "known_error": "In our tests of r²SCAN, 11 of 136 crystals with a measured structure had an imaginary mode, and in 7 crystals whose lowest mode was at 20i to 73i cm⁻¹, VASP's lay within 9 cm⁻¹ of it."}, "notes": ["The electrons are smeared by 0.15 eV, which weakens any anomaly that comes from the Fermi surface.", "In a metal an imaginary mode can depend on the functional: in our test on a compound without moments, one of about 70i cm⁻¹ in r²SCAN was a real 75 in PBEsol.", "The k-points can move a metal's low modes far: in our tests a denser mesh raised one by half in one metal, and made a large imaginary one real in another.", "Wavevectors q are in the reciprocal axes of the conventional cell.", "The values leave out spin–orbit coupling."], "values": {"conductivity_W_per_m_K": null}, "structure": {"cell": {"a": 7.689, "c": 19.834}, "sites": [["In", "3a", 0, 0, 0], ["In", "9b", 0.164, 0.836, 0.4553], ["Sn", "3a", 0, 0, 0.6156], ["Ge", "3a", 0, 0, 0.2421], ["S", "3a", 0, 0, 0.3877], ["S", "3a", 0, 0, 0.8639], ["S", "9b", 0.1571, 0.8429, 0.7102], ["S", "9b", 0.1653, 0.8347, 0.1924]], "relaxed_in": "r²SCAN+rVV10", "starting_structure": "a calculated one from the Alexandria database"}, "ground_state": {"method": "r²SCAN+rVV10", "program": "our DFT code", "energy_above_hull_meV_per_atom": 108, "magnetic_order": "none"}, "notes_on_the_results": {"notes": ["No conductivity was calculated, since the Boltzmann equation needs every phonon to be real.", "There are imaginary modes at 3 of the 4 wavevectors that were calculated. The lowest calculated mode is 38i cm⁻¹ at q = (0, 0, 3/2). It has 53% of its kinetic energy on In, 32% on S and 14% on Ge. S moves furthest. So the crystal, as calculated, would distort at 0 K, unless zero-point motion prevents it. Heat can make such a structure stable, which harmonic phonons can't show."]}, "run_times": {"this_property": ["Our DFT code, r²SCAN+rVV10 single point (14 atoms, 128 k-points): 27 s on 4 vCPUs (Intel Xeon).", "Our DFT code, r²SCAN+rVV10 single point, 145 runs: from 7 s (14 atoms, 128 k-points) to 2.6 min (28 atoms, 200 k-points) on 16 vCPUs, summing to 2.3 h.", "phonopy, phonon spectrum and thermal properties from given force constants (14 atoms): 1 s on 4 vCPUs (AMD EPYC).", "phonopy, phonon density of states from given force constants (14 atoms): 1 s on 4 vCPUs (AMD EPYC).", "Together these used 37 vCPU-hours."]}}